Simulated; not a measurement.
{"formula": "Re2OCl8", "space_group": "C2/m", "property": "band gap", "method": {"name": "HSE06, without phonons or spin–orbit coupling", "program": "dft", "known_error": "In our one test on a magnet of a 4d or 5d metal HSE06's gap was about 2 eV wider than the measured one, and in 44 magnetic insulators of 3d metals it missed by 0.7 eV on average."}, "notes": ["Whether the gap is direct is judged in the zone of the magnetic cell, which is twice as large as the crystal's primitive cell and folds its bands.", "Spin–orbit coupling, which is left out, may change this gap.", "An atomic sphere holds only a third to three quarters of a 4d or 5d ion's spin.", "The remaining notes are on the crystal's structure and ground state.", "The magnetic orders were compared without spin–orbit coupling, which is strong on Re, and can change which is lowest.", "r²SCAN+rVV10 can choose the wrong magnetic order, or give one to a crystal that really has none."], "values": {"band_gap_eV": 1.2, "gap_type": "indirect, but nearly direct", "least_direct_gap_eV": 1.21, "band_gap_with_spin_orbit_eV": null, "sizes_of_the_largest_moments_within_atomic_spheres_μB": {"Re": 0.75, "O": 0.2, "Cl": 0.12}}, "structure": {"cell": {"a": 10.763, "b": 7.924, "c": 6.523, "beta": 97.02}, "sites": [["Re", "4i", 0.08, 0, 0.2617], ["O", "2a", 0, 0, 0], ["Cl", "4i", 0.1348, 0, 0.6324], ["Cl", "4i", 0.2803, 0, 0.2017], ["Cl", "8j", 0.0785, 0.2892, 0.2783]], "relaxed_in": "r²SCAN+rVV10", "starting_structure": "a calculated one from the Alexandria database"}, "ground_state": {"method": "r²SCAN+rVV10", "program": "dft", "energy_above_hull_meV_per_atom": 25, "band_gap_eV": 0.42, "band_gap_with_spin_orbit_eV": 0.36, "magnetic_order": "antiferromagnetic"}, "notes_on_the_results": {"notes": ["HSE06 with spin–orbit coupling isn't set up here for magnets. The change that the coupling makes in r²SCAN+rVV10 would leave a gap of 1.14 eV, but what it does to this partly filled shell there needn't hold in HSE06."]}, "run_times": {"this_property": ["HSE06 single point with band energies (22 atoms, 18 k-points, bands at 6 k-points, spin-polarised): 99 s on 16 vCPUs (Intel Xeon)."]}}